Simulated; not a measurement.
{"formula": "NiPdPtGa", "space_group": "F-43m", "property": "magnetic ground state among collinear orders", "method": {"name": "r²SCAN", "program": "dft", "known_error": "On metals of V to Ni other than oxides and halides in our tests, it told rightly whether a magnet has a net moment or is an antiferromagnet in 82 of 96, made strong magnets' net moments 14% too large on average, and gave moments to 13 of 22 that have no magnetic order. Its competing phases and elements may have used any of our builds. Put on one zero, their energies agreed within 0.13 meV per atom in nine of ten, but about one magnetic run in fifty ended in another state."}, "notes": ["The moments are spins alone, and a site's is that within a sphere whose radius is about 0.4 of its atom's shortest bond.", "The values with spin–orbit coupling rest on a further run, with no atom moved and the spins started along c. All the others leave it out.", "Plain r²SCAN's moments in the antiferromagnetic metals that we tested were about right where the measured ones are large, but 1 to 2 μB too high where those are about 2 μB or less. Plain r²SCAN also gives moments, small or large, to many metals that have no magnetic order."], "caution": "Some of these results are doubtful; see the notes after them.", "structure": {"cell": {"a": 6.015}, "sites": [["Ni", "4a", 0, 0, 0], ["Pd", "4c", 0.25, 0.25, 0.25], ["Pt", "4d", 0.75, 0.75, 0.75], ["Ga", "4b", 0.5, 0.5, 0.5]], "relaxed_in": "r²SCAN", "starting_structure": "a calculated one from the Alexandria database"}, "values": {"magnetic_order": "antiferromagnetic", "kind_of_order_is_decided_in_this_method": true, "net_moment_μB_per_formula_unit": 0.0, "site_moments_μB": {"Ni": [0.54, -0.54], "Pt": [0.05, -0.05]}, "with_spin_orbit": {"sizes_of_spin_moments_μB": {"Ni": 0.53}}, "without_it_on_the_same_k_points": {"sizes_of_spin_moments_μB": {"Ni": 0.56}}, "list_of_orders": [{"order": "the ground state's order (spins opposed in half of the Ni–Ni pairs at 4.25 Å and all at 6.02 Å)", "energy_meV_per_magnetic_atom": -5.9}, {"order": "spins opposed in 2/3 of the Ni–Ni pairs at 4.25 Å and 1/3 at 6.02 Å (0.4 μB on Ni)", "energy_meV_per_magnetic_atom": -1.3}, {"order": "parallel spins", "energy_meV_per_magnetic_atom": 0}, {"order": "spins opposed in 2/3 of the Ni–Ni pairs at 4.25 Å and none at 6.02 Å (0.2 μB on Ni)", "energy_meV_per_magnetic_atom": 0.6}]}, "ground_state": {"method": "r²SCAN", "program": "dft", "energy_above_hull_meV_per_atom": 69}, "notes_on_the_results": {"notes": ["By their coarse meshes of k-points, the list's energies can be several meV off.", "Spins are opposed in half of the Ni–Ni pairs at 4.25 Å and in all at 6.02 Å. The spins form alternating (111) layers, 3.5 Å apart. DFT often gives a metal weak moments that the real one lacks, so this one's may not be real.", "This is the lowest state found from five collinear starts. The list's distances and energies, per Ni, are from rougher runs with fewer k-points, on the structure relaxed from parallel spins. With the two compared states relaxed and with the full k-points, this state lies 4.0 meV per Ni below parallel spins. The list leaves out the state without moments, which lies at +0.7."]}}